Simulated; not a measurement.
{"formula": "Ba2MgPt4In3", "space_group": "P-4m2", "property": "orbital make-up of the electronic states", "method": {"name": "r²SCAN, with Löwdin's projections of the states", "program": "our DFT code", "known_error": "In our tests on 61 crystals, our DFT code and VASP agreed within 0.05 eV on a centre and 1 point on a share nine times in ten, but another choice of orbitals often changes a share by 10 to 60% of itself, and typically moves a centre by 0.1 eV, or by 0.3 for an early metal's d and 0.7 for a metal's p."}, "notes": ["Our DFT code projects the states on free atoms' orbitals, made orthogonal by Löwdin's method, and our own script averages over energy, so counts and shares are approximate.", "A shell's centre is the mean energy of the middle 80% of its filled states, over all its element's atoms, and its marks are the means around their 10% and 90% points. Its count includes its share of the bonds, so a formally empty shell has one too.", "Energies are from the Fermi level, and states are counted down to −12 eV, or −17 for Ba 5p, In 5s and In 5p. A shell may have gaps between its marks, so its centre is a mean and needn't be a level. Weight in a distant band can pull a mark far out, and the centre too.", "Densities of states are of both spins, and are converged to about 5%, except beside narrow peaks and in dips. Those at the Fermi level are averaged over about 0.1 eV, so beside a steep edge they take in its tail.", "The rest of the states lies in shells that aren't named, such as most elements' outer s, or in no orbital, as between the atoms. Most metals' empty p shells aren't projected on, so their neighbours' counts and shares take in part of that weight.", "The empty d shell of Ba is projected on for the shares, and not for the counts.", "The d shell of Ba is wide enough to take in part of the neighbours' states, so its weight at the Fermi level can be too high.", "These states are calculated without spin–orbit coupling, which would split Ba 5p, In 5p and Pt 5d."], "values": {"filled_shells": {"Ba 5p": {"electrons_per_atom": 6.0, "centre_eV": -13.61, "lower_mark_eV": -13.7, "upper_mark_eV": -13.1}, "Pt 5d": {"electrons_per_atom": 9.3, "centre_eV": -2.95, "lower_mark_eV": -4.0, "upper_mark_eV": -2.0}, "In 5s": {"electrons_per_atom": 1.4, "centre_eV": -5.76, "lower_mark_eV": -7.5, "upper_mark_eV": -1.2}, "In 5p": {"electrons_per_atom": 2.3, "centre_eV": -2.98, "lower_mark_eV": -6.3, "upper_mark_eV": -0.4}}, "states_at_the_fermi_level_per_eV_per_atom": 0.47, "mean_states_per_eV_per_atom_in_ranges_from_the_fermi_level": {"−1.5 to 0 eV": 0.38, "−0.3 to 0 eV": 0.49, "0 to 0.3 eV": 0.49, "0 to 1.5 eV": 0.53}, "shares_at_the_fermi_level_percent": {"In 5p": 37, "Pt 5d": 21, "Ba 5d": 20, "In 5s": 6, "the rest": 17}, "states_at_the_fermi_level_per_eV_per_atom_of_its_element": {"Ba 5d": 0.46, "Pt 5d": 0.25, "In 5s": 0.099, "In 5p": 0.58}}, "structure": {"cell": {"a": 4.758, "c": 10.724}, "sites": [["Ba", "2g", 0, 0.5, 0.262], ["Mg", "1a", 0, 0, 0], ["Pt", "1c", 0.5, 0.5, 0.5], ["Pt", "1d", 0, 0, 0.5], ["Pt", "2g", 0, 0.5, 0.8735], ["In", "1b", 0.5, 0.5, 0], ["In", "2g", 0, 0.5, 0.6203]], "relaxed_in": "r²SCAN", "starting_structure": "a calculated one from the Alexandria database"}, "ground_state": {"method": "r²SCAN", "program": "our DFT code", "energy_above_hull_meV_per_atom": 48, "magnetic_order": "none"}, "notes_on_the_results": {"notes": ["Within 1.5 eV of the Fermi level the density of states, per eV and atom and averaged over about 0.1 eV, is highest (0.67) at +0.75 eV. Within 1.5 eV of the Fermi level it is lowest (0.26) at −0.90 eV."]}, "run_times": {"this_property": ["Our DFT code, r²SCAN single point with density of states, 2 runs (10 atoms, 256 k-points, 1,176-point k-mesh for the density of states): 41 to 45 s each on 16 vCPUs (AMD EPYC).", "Of these, the runs added for the analysis of the shells (methods run: r²SCAN) used 11 vCPU-minutes.", "Of these, the runs added for the analysis of the Fermi level (methods run: r²SCAN) used 12 vCPU-minutes.", "A calculation may also rest on runs that weren't added for it."]}}